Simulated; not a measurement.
{"formula": "Nb6RhPd", "space_group": "I4/mmm", "property": "orbital make-up of the electronic states", "method": {"name": "r²SCAN, with Löwdin's projections of the states", "program": "our DFT code", "known_error": "In our tests on 61 crystals, our DFT code and VASP agreed within 0.05 eV on a centre and 1 point on a share nine times in ten, but another choice of orbitals often changes a share by 10 to 60% of itself, and typically moves a centre by 0.1 eV, or by 0.3 for an early metal's d and 0.7 for a metal's p."}, "notes": ["Our DFT code projects the states on free atoms' orbitals, made orthogonal by Löwdin's method, and our own script averages over energy, so counts and shares are approximate.", "A shell's centre is the mean energy of the middle 80% of its filled states, over all its element's atoms, and its marks are the means around their 10% and 90% points. Its count includes its share of the bonds, so a formally empty shell has one too.", "Energies are from the Fermi level, and states are counted down to −12 eV, or −17 for Nb 4d. A shell may have gaps between its marks, so its centre is a mean and needn't be a level. Weight in a distant band can pull a mark far out, and the centre too.", "Densities of states are of both spins, and are converged to about 5%, except beside narrow peaks and in dips. Those at the Fermi level are averaged over about 0.1 eV, so beside a steep edge they take in its tail.", "The rest of the states lies in shells that aren't named, such as most elements' outer s, or in no orbital, as between the atoms. Most metals' empty p shells aren't projected on, so their neighbours' counts and shares take in part of that weight."], "values": {"filled_shells": {"Nb 4d": {"electrons_per_atom": 4.2, "centre_eV": -2.19, "lower_mark_eV": -4.3, "upper_mark_eV": -0.6}, "Rh 4d": {"electrons_per_atom": 8.2, "centre_eV": -3.13, "lower_mark_eV": -4.5, "upper_mark_eV": -1.2}, "Pd 4d": {"electrons_per_atom": 9.1, "centre_eV": -4.01, "lower_mark_eV": -4.9, "upper_mark_eV": -1.8}}, "states_at_the_fermi_level_per_eV_per_atom": 1.04, "mean_states_per_eV_per_atom_in_ranges_from_the_fermi_level": {"−1.5 to 0 eV": 1.0, "−0.3 to 0 eV": 0.81, "0 to 0.3 eV": 1.07, "0 to 1.5 eV": 0.97}, "shares_at_the_fermi_level_percent": {"Nb 4d": 75, "Rh 4d": 8, "Pd 4d": 6, "the rest": 11}, "states_at_the_fermi_level_per_eV_per_atom_of_its_element": {"Nb 4d": 1.04, "Rh 4d": 0.63, "Pd 4d": 0.51}}, "structure": {"cell": {"a": 4.644, "c": 12.693}, "sites": [["Nb", "4e", 0, 0, 0.25], ["Nb", "8g", 0, 0.5, 0.1259], ["Rh", "2a", 0, 0, 0], ["Pd", "2b", 0, 0, 0.5]], "relaxed_in": "r²SCAN", "starting_structure": "a calculated one from the Alexandria database"}, "ground_state": {"method": "r²SCAN", "program": "our DFT code", "energy_above_hull_meV_per_atom": 83, "magnetic_order": "none"}, "notes_on_the_results": {"notes": ["Within 1.5 eV of the Fermi level the density of states, per eV and atom and averaged over about 0.1 eV, is highest (1.51) at −1.30 eV. It stays above half of that from −2.23 to −0.68 eV, which reaches beyond those 1.5 eV. Within 1.5 eV of the Fermi level it is lowest (0.55) at −0.50 eV.", "The remaining notes are on the crystal's structure and ground state.", "Another structure of this formula, one from the Materials Project in space group Pm-3, lies 69 meV per atom below the crystal."]}, "run_times": {"this_property": ["Our DFT code, r²SCAN single point with density of states (8 atoms, 8×8×8 k-mesh, 15×15×15 k-mesh for the density of states): 24 s on 16 vCPUs (Intel Xeon)."]}}